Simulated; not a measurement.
{"formula": "Ti2Pt2AlSb", "space_group": "I-42d", "property": "effective masses", "method": {"name": "r²SCAN without spin–orbit coupling or phonons, as the bare bands' conductivity masses, averaged over each edge's carriers at 300 K", "program": "The DFT code and BoltzTraP2 26.3.1", "known_error": "In our tests against HSE06 with spin–orbit coupling, r²SCAN's mean masses were 8% off for the electrons of 12 semiconductors and 13% off for the holes of nine, which were mostly too light."}, "notes": ["A carrier's mass is the harmonic mean over directions.", "The distance to the next band is the least at one k-point, among the states within 0.1 eV of the edge.", "Spin–orbit coupling on its heavy atoms can change the masses markedly.", "Spin–orbit coupling splits a degenerate valence top, and can make the holes' density-of-states mass lighter.", "The remaining notes are on the crystal's structure and ground state.", "In an intermetallic compound, boride, carbide or silicide of a transition metal, the gap in r²SCAN can be too wide as well as too narrow.", "With spin–orbit coupling a gap in r²SCAN is usually too narrow, so it needn't be nearer the real one than the gap without."], "values": {"electron_mass_mₑ": 0.76, "electron_masses_by_direction_mₑ": {"in the ab plane": 0.64, "along c": 1.2}, "electron_density_of_states_mass_mₑ": 1.2, "effective_density_of_conduction_states_at_300_K_per_cm3": 3.4e+19, "conduction_bottom_at": "Γ", "distance_to_the_next_conduction_band_eV": 0.0, "hole_mass_mₑ": 2.4, "hole_masses_by_direction_mₑ": {"in the ab plane": 2.4, "along c": 2.5}, "hole_density_of_states_mass_mₑ": 9.4, "effective_density_of_valence_states_at_300_K_per_cm3": 7.3e+20, "valence_top_at": "Γ", "distance_to_the_next_valence_band_eV": 0.0}, "structure": {"cell": {"a": 6.091, "c": 12.174}, "sites": [["Ti", "8c", 0, 0, 0.2446], ["Pt", "8d", 0.2363, 0.25, 0.125], ["Al", "4a", 0, 0, 0], ["Sb", "4b", 0, 0, 0.5]], "relaxed_in": "r²SCAN", "starting_structure": "a calculated one from the Open Quantum Materials Database"}, "ground_state": {"method": "r²SCAN", "program": "dft", "energy_above_hull_meV_per_atom": 0, "magnetic_order": "none"}, "notes_on_the_results": {"notes": ["Two bands meet at the valence top."]}, "run_times": {"this_property": ["r²SCAN single point with band energies, 2 runs (12 atoms, 5×5×5 k-mesh): 11 s (bands at 1 k-point) and 15 s (bands at 30 k-points) on 4 vCPUs (AMD EPYC).", "r²SCAN single point with band energies, 5 runs (12 atoms, 5×5×5 k-mesh): from 17 s (bands at 182 k-points) to 30 s (bands at 320 k-points) on 16 vCPUs (AMD EPYC), summing to 1.9 min.", "BoltzTraP2, band interpolation and Boltzmann transport (12 atoms, 10 bands, 645 irreducible k-points): 20 s on 4 vCPUs (AMD EPYC).", "Together these used 34 vCPU-minutes."]}}